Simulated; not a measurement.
{"material": "amorphous SiO₂/largely crystalline HfO₂ with an oxide layer of 50% Be and 50% Ga", "family": "dipole layers between amorphous silica and largely crystalline hafnia", "design": {"dopant": "Be", "codopant": "Ga", "share": 50}, "added_cations_1e14_per_cm2": {"Be": 3.63, "Ga": 3.63}, "method": "Learned potentials made this structure. NEP89 quenched the two films, and PET-MAD relaxed them, and then, with every mass set to 25 u, melted the middle of the stack at 5000 K, held it at 3200 K for 4.5 ps, cooled it to 1400 K in 9 ps and then to 100 K, and relaxed it. r²SCAN at 500 eV (PAW, Γ point, dipole correction) then relaxed it for up to 12 steps, towards 0.12 eV/Å. Atoms tagged 0 stayed where the potentials put them, and those tagged 2 moved as one body. The undoped stacks' and crystalline oxides' values were calculated beforehand in the DFT code, with the same PAW files. A threshold shift is the vacuum step of a blank, which is the same stack with a layer of HfO₂, less this stack's.", "check_against_measurements": "This method missed its check: for six elements, differences between mean shifts were 0.32 V off, where 0.25 was allowed and predicting no change gives 0.44. That supports a large change's direction, and not its size. The other quantities are unchecked. No measured shift was compared for Be. No measured shift was compared for Ga.", "limits": "There is no silicon channel, gate metal or fixed charge, and the layer was put at the interface by hand. The potentials have no explicit long-range electrostatics. PET-MAD's energies favour large dipoles more than r²SCAN's do, so it probably exaggerates differences between layers. The slab's free faces can set its gap. The melt's height is fixed by an assumed volume for each oxide, which the added thickness mostly repeats.", "note": "This is one small glass. Its step scatters from glass to glass by 0.6 to 1.2 V, depending on the layer, so only the mean of many is a prediction. A state's shares are as the DFT code divides it among the atoms, and another division would give other shares.", "zero_of_the_shifts": "The blank only adds HfO₂ to HfO₂, which should shift nothing, yet its vacuum step lies 0.26 ± 0.05 V from that of the stack with no layer, for an unknown cause. So the zero of these shifts is unsure by about that much, and those from the blank were mostly more negative than the measured ones.", "threshold_shift_of_all_cells_V": {"mean": 0.03, "standard_error": 0.076, "cells": 126, "mean_from_the_stack_with_no_layer": 0.293}, "r2SCAN": {"vacuum_step_hafnia_less_silica_eV": -0.088, "slab_gap_eV": 3.974, "highest_filled_state_shares": {"O": 0.95, "Si": 0.0, "Hf": 0.05, "Ga": 0.0, "Be": 0.0}, "lowest_empty_state_shares": {"O": 0.61, "Si": 0.18, "Hf": 0.08, "Ga": 0.12, "Be": 0.01}, "threshold_shift_V": -0.708, "largest_force_left_eV_per_angstrom": 0.564, "dopants": {"Be": {"effective_coordination_number": 3.39, "oxygen_bond_angstrom": 1.587, "share_of_its_oxygens_on_Si": 0.5, "share_of_its_oxygens_on_Hf": 0.5}, "Ga": {"effective_coordination_number": 3.93, "oxygen_bond_angstrom": 1.854, "share_of_its_oxygens_on_Si": 0.38, "share_of_its_oxygens_on_Hf": 0.69}}, "Si_O_Si_bridges": 41, "oxygens_on_one_Si": 13, "O_O_bonds": 0}, "structure_from_the_learned_potentials": {"cell_angstrom": [10.5, 10.5, 28.0], "elements": "O Si O O Si O O O Si O O O Si Si O O Si O O Si Si Si O O O O O O O Si Si O O Si O Si Si O Si O O O O O O O Si O O Si O Si O Si O Si O O O Si O O O Si O O Si Si O O O O O O Hf O O Hf O Hf O Hf O O Hf O O O O O O Hf O O Hf Hf O O Hf O Hf O O O O O O Hf Hf Hf O Hf O Hf Hf O Hf O O O O Hf O O O Hf Hf O O Hf O O O Hf O O Hf O O O Hf O O O O Ga Be Be O O O Ga O Ga O Be O O Ga Be O O", "tags": "111010011110011110000000011011011100110100001000111110100110100100001011222122221211212122112121111122112111112221121122112212211222121112221221111111111111111111", "positions_angstrom": [[0.287, 6.33, 12.176], [10.276, 10.275, 11.366], [5.965, 6.16, 9.126], [5.727, 4.44, 7.311], [3.95, 8.402, 11.554], [9.86, 3.636, 5.911], [4.069, 10.345, 7.65], [7.58, 7.753, 10.402], [8.508, 10.242, 15.421], [6.854, 3.796, 9.608], [5.303, 8.316, 12.421], [3.89, 1.062, 5.307], [5.192, 7.603, 6.095], [6.143, 2.67, 10.528], [0.79, 4.934, 10.015], [3.19, 5.795, 9.152], [1.599, 6.125, 9.259], [2.062, 2.992, 5.66], [9.553, 6.292, 6.069], [6.739, 4.906, 8.468], [4.602, 10.347, 6.104], [10.162, 10.208, 6.537], [0.714, 2.523, 7.847], [4.682, 3.587, 5.223], [3.867, 2.398, 7.566], [7.095, 0.584, 15.247], [2.521, 1.424, 12.606], [0.279, 1.008, 5.74], [9.299, 2.25, 9.791], [8.435, 8.61, 9.382], [3.622, 2.554, 5.946], [1.309, 7.511, 10.092], [5.138, 3.299, 11.589], [5.273, 5.45, 15.417], [6.201, 0.14, 6.272], [4.479, 6.776, 8.939], [1.186, 7.611, 11.723], [0.925, 0.628, 10.451], [4.22, 1.172, 8.592], [3.101, 1.383, 9.751], [7.399, 4.626, 5.335], [4.439, 8.884, 5.397], [8.222, 4.952, 7.782], [5.248, 6.187, 5.3], [5.587, 1.508, 9.463], [1.017, 6.368, 7.776], [5.783, 4.693, 5.718], [9.318, 7.638, 8.405], [1.769, 4.146, 12.308], [0.483, 4.774, 11.626], [3.332, 9.885, 11.35], [2.544, 0.761, 11.12], [9.636, 1.044, 12.16], [8.778, 4.847, 6.235], [5.264, 1.83, 13.799], [7.301, 9.563, 6.775], [8.658, 9.953, 5.996], [9.93, 0.464, 15.427], [0.51, 9.06, 12.14], [10.303, 7.266, 7.16], [7.404, 2.162, 11.482], [10.142, 0.188, 8.091], [4.367, 7.405, 7.466], [8.989, 2.37, 11.426], [7.586, 9.566, 8.377], [0.325, 8.695, 6.507], [10.347, 1.604, 8.858], [0.586, 2.57, 6.232], [9.66, 3.791, 11.816], [6.732, 8.081, 6.372], [9.253, 9.658, 10.322], [4.338, 7.919, 10.057], [8.753, 9.37, 20.763], [5.253, 6.647, 20.962], [1.754, 8.122, 22.348], [9.34, 4.648, 16.97], [3.495, 1.726, 22.771], [10.5, 0.285, 21.241], [5.246, 4.118, 20.765], [0.0, 5.534, 21.248], [0.029, 5.234, 19.155], [5.255, 8.121, 22.352], [3.454, 5.196, 19.026], [10.428, 10.469, 18.971], [7.001, 0.283, 21.249], [3.411, 7.926, 18.889], [6.999, 1.723, 22.777], [7.088, 0.02, 19.176], [0.003, 9.417, 22.715], [1.751, 6.647, 20.96], [8.731, 2.058, 17.276], [0.11, 1.143, 17.262], [1.75, 1.398, 20.956], [6.789, 6.049, 15.727], [8.747, 2.87, 22.352], [1.728, 9.059, 18.636], [3.424, 10.459, 19.065], [7.73, 6.532, 13.128], [6.898, 1.131, 17.448], [1.588, 4.976, 16.991], [1.748, 2.869, 22.349], [7.006, 9.417, 22.725], [1.677, 7.537, 17.149], [5.255, 2.325, 16.649], [3.503, 6.977, 22.771], [8.615, 7.32, 17.137], [5.27, 10.339, 17.343], [5.184, 3.768, 18.589], [8.453, 6.936, 14.91], [3.483, 0.983, 17.147], [10.5, 1.722, 22.773], [3.501, 5.534, 21.246], [8.752, 6.648, 20.961], [3.422, 6.483, 17.326], [1.791, 3.694, 18.627], [8.75, 1.4, 20.959], [10.494, 6.453, 17.538], [4.008, 6.413, 15.298], [3.505, 9.42, 22.723], [0.004, 6.975, 22.776], [1.746, 2.278, 17.088], [8.679, 8.986, 18.742], [5.258, 9.368, 20.766], [5.251, 1.396, 20.963], [6.862, 2.682, 18.801], [8.754, 8.121, 22.349], [7.0, 5.533, 21.25], [10.281, 6.236, 15.25], [10.433, 7.949, 18.928], [3.5, 0.284, 21.246], [6.991, 4.166, 22.726], [1.757, 9.368, 20.762], [4.9, 4.841, 16.92], [5.247, 2.871, 22.351], [7.008, 7.959, 19.109], [8.445, 8.87, 14.576], [5.18, 8.968, 18.75], [8.742, 4.12, 20.768], [7.005, 6.973, 22.777], [1.748, 4.118, 20.766], [8.79, 3.647, 18.624], [10.493, 4.165, 22.722], [3.496, 4.168, 22.723], [3.582, 2.595, 18.701], [3.208, 2.66, 14.805], [6.923, 6.606, 17.735], [5.37, 3.201, 13.084], [3.704, 1.322, 14.047], [5.376, 4.191, 14.379], [7.038, 5.181, 18.906], [2.723, 7.564, 12.244], [0.219, 4.458, 15.681], [4.092, 0.288, 15.162], [6.848, 7.524, 11.994], [1.784, 10.282, 17.053], [5.597, 0.659, 14.784], [5.275, 7.405, 17.421], [0.298, 3.111, 14.576], [1.837, 2.962, 13.659], [4.764, 2.874, 15.177], [0.053, 2.67, 18.897], [8.292, 9.961, 17.041]]}, "structure_after_r2SCAN": {"cell_angstrom": [10.5, 10.5, 28.0], "elements": "O Si O O Si O O O Si O O O Si Si O O Si O O Si Si Si O O O O O O O Si Si O O Si O Si Si O Si O O O O O O O Si O O Si O Si O Si O Si O O O Si O O O Si O O Si Si O O O O O O Hf O O Hf O Hf O Hf O O Hf O O O O O O Hf O O Hf Hf O O Hf O Hf O O O O O O Hf Hf Hf O Hf O Hf Hf O Hf O O O O Hf O O O Hf Hf O O Hf O O O Hf O O Hf O O O Hf O O O O Ga Be Be O O O Ga O Ga O Be O O Ga Be O O", "tags": "111010011110011110000000011011011100110100001000111110100110100100001011222122221211212122112121111122112111112221121122112212211222121112221221111111111111111111", "positions_angstrom": [[0.246, 6.394, 12.14], [10.221, 10.316, 11.286], [5.987, 6.187, 9.083], [5.727, 4.44, 7.311], [3.899, 8.481, 11.52], [9.86, 3.636, 5.911], [4.069, 10.345, 7.65], [7.571, 7.815, 10.502], [7.668, 9.592, 14.934], [6.789, 3.778, 9.589], [5.228, 8.691, 12.416], [3.89, 1.062, 5.307], [5.192, 7.603, 6.095], [6.105, 2.592, 10.442], [0.836, 4.947, 10.048], [3.197, 5.79, 9.134], [1.61, 6.134, 9.259], [2.062, 2.992, 5.66], [9.553, 6.292, 6.069], [6.739, 4.906, 8.468], [4.602, 10.347, 6.104], [10.162, 10.208, 6.537], [0.714, 2.523, 7.847], [4.682, 3.587, 5.223], [3.867, 2.398, 7.566], [6.254, -0.112, 14.791], [2.067, 1.267, 12.406], [0.279, 1.008, 5.74], [9.256, 2.302, 9.715], [8.4, 8.59, 9.394], [3.622, 2.554, 5.946], [1.333, 7.531, 10.07], [4.91, 3.03, 11.372], [4.382, 4.877, 15.062], [6.201, 0.14, 6.272], [4.479, 6.776, 8.939], [1.173, 7.658, 11.696], [0.811, 0.674, 10.228], [4.22, 1.172, 8.592], [3.071, 1.471, 9.692], [7.399, 4.626, 5.335], [4.439, 8.884, 5.397], [8.222, 4.952, 7.782], [5.248, 6.187, 5.3], [5.635, 1.41, 9.365], [1.017, 6.368, 7.776], [5.783, 4.693, 5.718], [9.318, 7.638, 8.405], [1.551, 4.092, 12.445], [0.396, 4.823, 11.629], [3.192, 9.881, 11.104], [2.388, 0.737, 10.921], [9.614, 1.106, 12.03], [8.778, 4.847, 6.235], [4.563, 1.316, 13.455], [7.301, 9.563, 6.775], [8.658, 9.953, 5.996], [9.078, -0.179, 14.922], [0.51, 9.136, 12.047], [10.303, 7.266, 7.16], [7.344, 2.151, 11.434], [10.142, 0.188, 8.091], [4.367, 7.405, 7.466], [8.92, 2.432, 11.343], [7.586, 9.566, 8.377], [0.325, 8.695, 6.507], [10.347, 1.604, 8.858], [0.586, 2.57, 6.232], [9.518, 3.901, 11.694], [6.732, 8.081, 6.372], [9.211, 9.678, 10.276], [4.382, 7.869, 10.105], [7.836, 8.633, 20.323], [4.337, 5.911, 20.522], [0.838, 7.385, 21.908], [8.399, 3.972, 16.531], [2.579, 0.989, 22.332], [9.584, -0.452, 20.802], [4.33, 3.381, 20.326], [-0.916, 4.797, 20.809], [-0.899, 4.506, 18.718], [4.339, 7.384, 21.913], [2.536, 4.471, 18.602], [9.529, 9.753, 18.52], [6.085, -0.453, 20.809], [2.503, 7.233, 18.479], [6.083, 0.986, 22.337], [6.2, -0.717, 18.711], [-0.913, 8.68, 22.275], [0.835, 5.91, 20.52], [7.846, 1.38, 16.81], [-0.796, 0.439, 16.832], [0.834, 0.661, 20.516], [5.893, 5.484, 15.341], [7.831, 2.133, 21.913], [0.839, 8.387, 18.197], [2.51, 9.76, 18.621], [6.936, 6.003, 12.749], [6.046, 0.435, 17.029], [0.681, 4.298, 16.593], [0.831, 2.132, 21.909], [6.09, 8.68, 22.285], [0.765, 6.869, 16.732], [4.589, 1.731, 16.296], [2.587, 6.24, 22.332], [7.736, 6.656, 16.73], [4.351, 9.716, 16.902], [4.341, 3.052, 18.156], [7.597, 6.254, 14.555], [2.58, 0.346, 16.615], [9.584, 0.986, 22.333], [2.585, 4.797, 20.807], [7.836, 5.911, 20.521], [2.505, 5.806, 16.949], [0.898, 2.978, 18.197], [7.834, 0.664, 20.52], [9.603, 5.775, 17.153], [3.077, 5.768, 14.905], [2.589, 8.683, 22.284], [-0.912, 6.238, 22.336], [0.776, 1.615, 16.624], [7.783, 8.278, 18.305], [4.342, 8.631, 20.327], [4.335, 0.66, 20.523], [6.011, 1.944, 18.449], [7.838, 7.384, 21.91], [6.084, 4.796, 20.81], [9.404, 5.56, 14.838], [9.536, 7.245, 18.533], [2.584, -0.453, 20.806], [6.075, 3.429, 22.287], [0.841, 8.632, 20.322], [4.024, 4.216, 16.537], [4.331, 2.135, 21.912], [6.101, 7.262, 18.681], [7.604, 8.247, 13.971], [4.263, 8.318, 18.303], [7.826, 3.383, 20.329], [6.089, 6.237, 22.338], [0.832, 3.382, 20.326], [7.893, 2.93, 18.212], [9.577, 3.429, 22.283], [2.58, 3.432, 22.284], [2.701, 1.892, 18.151], [2.551, 2.059, 14.755], [6.006, 5.936, 17.339], [4.8, 2.713, 12.824], [3.0, 0.873, 13.724], [4.612, 3.62, 14.074], [6.129, 4.472, 18.459], [2.704, 7.632, 12.238], [-0.714, 3.777, 15.314], [3.307, -0.339, 14.637], [6.754, 7.697, 12.107], [0.923, 9.62, 16.588], [4.815, -0.053, 14.209], [4.358, 6.752, 17.002], [-0.363, 2.569, 14.118], [1.33, 2.712, 13.576], [4.135, 2.285, 14.891], [-0.852, 1.946, 18.464], [7.485, 9.247, 16.542]]}, "run_times": ["melt and quench of 2 cells with the learned potential PET-MAD, 64 runs (162 atoms): 2,162 to 5,181 s each on 4 vCPUs (AMD EPYC, Intel Xeon).", "r²SCAN relaxation, 127 runs (162 atoms): 99 to 544 s each on 16 vCPUs (AMD EPYC, Intel Xeon).", "HSE06 single point, 4 runs (162 atoms): 390 to 727 s each on 16 vCPUs (AMD EPYC, Intel Xeon)."]}